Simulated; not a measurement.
{"formula": "AuAlSe2", "space_group": "Ibam", "property": "electric field gradients and quadrupole couplings", "method": {"name": "r²SCAN+rVV10", "program": "dft", "known_error": "These runs use's own PAW data, which differ from the ground state's."}, "notes": ["The gradients are for atoms at rest. Vzz is the tensor's principal value of largest size. A coupling is the size of eQVzz/h, for the isotope's tabulated quadrupole moment Q (Stone, IAEA, INDC(NDS)-0833, 2021).", "Spin–orbit coupling is left out, which can move the gradients at and beside Au. In our tests it moved some heavy elements' by next to nothing, and Bi's in Bi₂Se₃ by over half.", "The remaining notes are on the crystal's structure and ground state.", "The gap in r²SCAN+rVV10 is typically 20 to 30% too narrow, by our tests.", "With spin–orbit coupling a gap in r²SCAN+rVV10 is usually too narrow, so it needn't be nearer the real one than the gap without."], "caution": "The crystal's structure or ground state is in some doubt; see the notes after the results.", "values": {"sites": {"Au": {"Vzz_1e21_V_per_m2": -39.2, "asymmetry": 0.27, "Vzz_axis": "towards a neighbouring Se", "isotope": "197Au", "quadrupole_coupling_size_MHz": 518, "highest_NQR_line_MHz": 262}, "Al": {"Vzz_1e21_V_per_m2": 0.94, "asymmetry": 0.78, "isotope": "27Al", "quadrupole_coupling_size_MHz": 3.34, "highest_NQR_line_MHz": 0.917}, "Se": {"Vzz_1e21_V_per_m2": 8.29, "asymmetry": 0.51}}}, "structure": {"cell": {"a": 6.598, "b": 9.407, "c": 6.189}, "sites": [["Au", "4c", 0, 0, 0], ["Al", "4b", 0.5, 0, 0.25], ["Se", "8j", 0.1911, 0.3551, 0]], "relaxed_in": "r²SCAN+rVV10", "starting_structure": "a guess, made by putting other elements into another crystal's structure, and relaxing or resizing it with learned potentials"}, "ground_state": {"method": "r²SCAN+rVV10", "program": "dft", "energy_above_hull_meV_per_atom": 1, "magnetic_order": "none"}, "notes_on_the_results": {"notes": ["By Löwdin's projections in the DFT code, Au's d orbitals hold 9.74 electrons, and dxy + dx²−y² − (dxz + dyz)/2 − dz² is +0.18, with z along the axis of Vzz. These counts move charge from anions to cations, so they compare only between sites with like neighbours, and to about 0.03 electron. A positive imbalance makes Vzz more positive, but uneven p orbitals, which aren't counted, often outweigh it.", "The gradient at Au is less sure than the known error says. Those of linear gold(I) were 11 to 38% too small, and those of square-planar gold(III) up to 1.9 mm/s off, most of all where the measured one is near zero.", "The remaining notes are on the crystal's structure and ground state.", "Only estimates put some other structures of this formula higher, so one may still be lower. They rest partly on a stored DFT result in the DFT code's r²SCAN+D4, shifted by a fit to the scale of the DFT code's r²SCAN+rVV10, and partly on a structure that a learned potential relaxed, and DFT didn't."]}, "run_times": {"this_property": ["r²SCAN+rVV10 single point with electric field gradients (8 atoms, 192 k-points): 13 s on 4 vCPUs (Intel Xeon).", "r²SCAN+rVV10 single point (8 atoms, 192 k-points): 14 s on 4 vCPUs (AMD EPYC).", "Together these used 1.8 vCPU-minutes."]}}